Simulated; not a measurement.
{"formula": "CsHgNpS3", "space_group": "Cmcm", "property": "band gap", "method": {"name": "HSE06, without phonons or spin–orbit coupling", "program": "dft", "known_error": "We have no test on such magnets, and in our tests on four magnetic dioxides of actinides HSE06 missed the measured gap by 0.3 eV on average."}, "notes": ["HSE06 with spin–orbit coupling isn't set up here for magnets.", "Spin–orbit coupling, which is left out, splits a partly filled f shell, and may change this gap markedly.", "The remaining notes are on the crystal's structure and ground state.", "A partly filled 5f shell has several states in r²SCAN, and a calculation can end in one that is up to 0.1 eV per atom above the lowest, with another gap and another ranking of the magnetic orders.", "The ground state's moments on neptunium are the spins alone, without the orbital moments that spin–orbit coupling brings. The real moments on neptunium, and their order, may be quite different, or they may vanish.", "r²SCAN puts the filled 5f levels of neptunium too high and the empty ones too low, so the real gap may be much wider than r²SCAN's.", "The ground state's two gaps alone don't show whether spin–orbit coupling has inverted the bands.", "r²SCAN+rVV10 can choose the wrong magnetic order, or give one to a crystal that really has none."], "caution": "The crystal's structure or ground state is in some doubt; see the notes after the results.", "structure": {"cell": {"a": 4.221, "b": 15.267, "c": 10.869}, "sites": [["Cs", "4c", 0, 0.2631, 0.25], ["Hg", "4c", 0, 0.5527, 0.25], ["Np", "4a", 0, 0, 0], ["S", "4c", 0, 0.9445, 0.25], ["S", "8f", 0, 0.3785, 0.5445]], "relaxed_in": "r²SCAN+rVV10", "starting_structure": "a calculated one from the Open Quantum Materials Database"}, "values": {"band_gap_eV": 1.47, "gap_type": "direct", "valence_top_at": "Γ", "conduction_bottom_at": "Γ", "least_direct_gap_eV": 1.47, "band_gap_with_spin_orbit_eV": null}, "ground_state": {"method": "r²SCAN+rVV10", "program": "dft", "energy_above_hull_meV_per_atom": 20, "band_gap_eV": 0.44, "band_gap_with_spin_orbit_eV": 0.24, "magnetic_order": "ferromagnetic", "kind_of_order_is_decided_in_this_method": false}, "notes_on_the_results": {"notes": ["Both edges belong to the majority spin.", "The remaining notes are on the crystal's structure and ground state.", "The magnetic order is undecided, since the lowest states are too close to rank with confidence."]}, "run_times": {"this_property": ["HSE06 single point with band energies, 2 runs (12 atoms, 24 k-points, bands at 2 k-points, spin-polarised): 5.2 to 7.5 min each on 16 vCPUs (Intel Xeon).", "PBEsol+U single point, 2 runs (12 atoms, 10 k-points, spin-polarised): 10 s to 3.7 min each on 4 vCPUs (Intel Xeon).", "PBEsol+U search for the lowest filling of the orbitals (12 atoms, 10 k-points, spin-polarised, light settings): 2.4 min on 4 vCPUs (Intel Xeon).", "Together these used 3.8 vCPU-hours."]}}